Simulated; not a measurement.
{"formula": "La2Au4Ga3Sn", "space_group": "P-4m2", "property": "electric field gradients and quadrupole couplings", "method": {"name": "r²SCAN", "program": "dft", "known_error": "These runs use's own PAW data, which differ from the ground state's."}, "notes": ["The gradients are for atoms at rest. Vzz is the tensor's principal value of largest size. A coupling is the size of eQVzz/h, for the isotope's tabulated quadrupole moment Q (Stone, IAEA, INDC(NDS)-0833, 2021). A site's number counts its element's sites in the structure's order.", "Spin–orbit coupling is left out, which can move the gradients at and beside Au and Sn. In our tests it moved some heavy elements' by next to nothing, and Bi's in Bi₂Se₃ by over half."], "caution": "Some of these results are doubtful; see the notes after them.", "values": {"sites": {"La": {"Vzz_1e21_V_per_m2": 5.19, "asymmetry": 0.3, "isotope": "139La", "quadrupole_coupling_size_MHz": 25.8, "highest_NQR_line_MHz": 5.49}, "Au1": {"Vzz_1e21_V_per_m2": -8.11, "asymmetry": 0.0, "Vzz_axis": "along c", "isotope": "197Au", "quadrupole_coupling_size_MHz": 107, "highest_NQR_line_MHz": 53.6}, "Au2": {"Vzz_1e21_V_per_m2": -7.41, "asymmetry": 0.0, "Vzz_axis": "along c", "isotope": "197Au", "quadrupole_coupling_size_MHz": 98.0, "highest_NQR_line_MHz": 49.0}, "Au3": {"Vzz_1e21_V_per_m2": -3.04, "asymmetry": 0.98, "isotope": "197Au", "quadrupole_coupling_size_MHz": 40.3, "highest_NQR_line_MHz": 23.1}, "Ga1": {"Vzz_1e21_V_per_m2": -5.2, "asymmetry": 0.0, "isotope": "69Ga", "quadrupole_coupling_size_MHz": 21.5, "highest_NQR_line_MHz": 10.8}, "Ga2": {"Vzz_1e21_V_per_m2": -0.35, "asymmetry": 0.96, "isotope": "69Ga", "quadrupole_coupling_size_MHz": 1.46, "highest_NQR_line_MHz": 0.837}, "Sn": {"Vzz_1e21_V_per_m2": -11.4, "asymmetry": 0.0}}}, "structure": {"cell": {"a": 4.483, "c": 10.814}, "sites": [["La", "2g", 0, 0.5, 0.2384], ["Au", "1a", 0, 0, 0], ["Au", "1b", 0.5, 0.5, 0], ["Au", "2g", 0, 0.5, 0.6433], ["Ga", "1c", 0.5, 0.5, 0.5], ["Ga", "2g", 0, 0.5, 0.8753], ["Sn", "1d", 0, 0, 0.5]], "relaxed_in": "r²SCAN", "starting_structure": "a calculated one from the Alexandria database"}, "ground_state": {"method": "r²SCAN", "program": "dft", "energy_above_hull_meV_per_atom": 11, "magnetic_order": "none"}, "notes_on_the_results": {"notes": ["At Au3, a coarser mesh of k-points changes the gradient by 9%.", "By Löwdin's projections in the DFT code, Au1's d orbitals hold 9.58 electrons, and dxy + dx²−y² − (dxz + dyz)/2 − dz² is +0.02, with z along the axis of Vzz; Au2's d orbitals hold 9.58 electrons, and dxy + dx²−y² − (dxz + dyz)/2 − dz² is +0.02, with z along the axis of Vzz; Au3's d orbitals hold 9.56 electrons, and dxy + dx²−y² − (dxz + dyz)/2 − dz² is +0.01, with z along the axis of Vzz. These counts move charge from anions to cations, so they compare only between sites with like neighbours, and to about 0.03 electron. A positive imbalance makes Vzz more positive, but uneven p orbitals, which aren't counted, often outweigh it.", "The gradient at Au1, Au2 and Au3 is less sure than the known error says. Those of linear gold(I) were 11 to 38% too small, and those of square-planar gold(III) up to 1.9 mm/s off, most of all where the measured one is near zero.", "At La, Ga1, Ga2 and Sn, a coarser mesh of k-points may change the gradient by up to a quarter, or by 0.04 × 10²¹ V/m² where it is small.", "Where the asymmetry is near 1, Vzz's sign and axis say little."]}, "run_times": {"this_property": ["r²SCAN single point with electric field gradients (10 atoms, 1,960 k-points): 2.3 min on 4 vCPUs (Intel Xeon).", "r²SCAN single point with electric field gradients on a coarser k-mesh as a check (10 atoms, 800 k-points): 69 s on 4 vCPUs (Intel Xeon).", "r²SCAN single point (10 atoms, 384 k-points): 43 s on 4 vCPUs (AMD EPYC).", "Together these used 17 vCPU-minutes."]}}